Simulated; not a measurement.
{"formula": "SrMn6O12", "space_group": "C2/m", "property": "electric field gradients and quadrupole couplings", "method": {"name": "r²SCAN+U (U = 1.7 eV on Mn)", "program": "dft", "known_error": "In our tests on 74 crystals, none a known magnet or with a U, 83 quadrupole couplings lay typically 10% from the measured ones, but small ones can be far off, and in four salts with nearly degenerate d orbitals Fe's Mössbauer splittings were mostly 1.6 to 3 times too large."}, "notes": ["The gradients are for atoms at rest. Vzz is the tensor's principal value of largest size. A coupling is the size of eQVzz/h, for the isotope's tabulated quadrupole moment Q (Stone, IAEA, INDC(NDS)-0833, 2021). A site's number counts its element's sites in the structure's order.", "The gradients are those of the magnetic state, whose order, uneven filling of the orbitals or slight distortion can give a site a gradient or an asymmetry that the structure's symmetry forbids. Where it makes a site's atoms differ, the largest is given. An NQR line leaves out the hyperfine field of that order, which would split it.", "The remaining notes are on the crystal's structure and ground state.", "In our tests on oxides, the gap in r²SCAN with a U missed measured ones by 0.5 eV on average, and was about as often too wide as too narrow.", "r²SCAN+U can choose the wrong magnetic order, or give one to a crystal that really has none."], "caution": "Some of these results are doubtful; see the notes after them.", "structure": {"cell": {"a": 13.386, "b": 8.633, "c": 9.561, "beta": 131.48}, "sites": [["Sr", "4g", 0, 0.2265, 0], ["Mn", "4i", 0.1621, 0, 0.8174], ["Mn", "4i", 0.361, 0, 0.5396], ["Mn", "8j", 0.1447, 0.1665, 0.4733], ["Mn", "8j", 0.1629, 0.3324, 0.8158], ["O", "4i", 0.1378, 0, 0.5956], ["O", "4i", 0.1679, 0, 0.3608], ["O", "4i", 0.1968, 0, 0.0487], ["O", "4i", 0.4549, 0, 0.2577], ["O", "8j", 0.0385, 0.1634, 0.7354], ["O", "8j", 0.1363, 0.3361, 0.5848], ["O", "8j", 0.1625, 0.3265, 0.3499], ["O", "8j", 0.2138, 0.3344, 0.082]], "relaxed_in": "r²SCAN+U (U = 1.7 eV on Mn)", "starting_structure": "a guess, made by putting other elements into another crystal's structure, and relaxing or resizing it with learned potentials"}, "values": {"sites": {"Sr": {"Vzz_1e21_V_per_m2": 9.52, "asymmetry": 0.4, "isotope": "87Sr", "quadrupole_coupling_size_MHz": 70.2, "highest_NQR_line_MHz": 11.5}, "Mn1": {"Vzz_1e21_V_per_m2": 1.01, "asymmetry": 0.98, "isotope": "55Mn", "quadrupole_coupling_size_MHz": 8.07, "highest_NQR_line_MHz": 2.14}, "Mn2": {"Vzz_1e21_V_per_m2": 0.95, "asymmetry": 0.42, "Vzz_axis": "at 50° to its shortest bond (to O)", "isotope": "55Mn", "quadrupole_coupling_size_MHz": 7.61, "highest_NQR_line_MHz": 2.21}, "Mn3": {"Vzz_1e21_V_per_m2": -2.12, "asymmetry": 0.91, "Vzz_axis": "towards a neighbouring O", "isotope": "55Mn", "quadrupole_coupling_size_MHz": 16.9, "highest_NQR_line_MHz": 4.54}, "Mn4": {"Vzz_1e21_V_per_m2": -4.73, "asymmetry": 0.85, "Vzz_axis": "towards a neighbouring O", "isotope": "55Mn", "quadrupole_coupling_size_MHz": 37.7, "highest_NQR_line_MHz": 10.2}, "O1": {"Vzz_1e21_V_per_m2": -10.2, "asymmetry": 0.23, "isotope": "17O", "quadrupole_coupling_size_MHz": 6.33, "highest_NQR_line_MHz": 1.88}, "O2": {"Vzz_1e21_V_per_m2": -1.79, "asymmetry": 0.32, "isotope": "17O", "quadrupole_coupling_size_MHz": 1.11, "highest_NQR_line_MHz": 0.327}, "O3": {"Vzz_1e21_V_per_m2": 4.8, "asymmetry": 0.29, "isotope": "17O", "quadrupole_coupling_size_MHz": 2.97, "highest_NQR_line_MHz": 0.878}, "O4": {"Vzz_1e21_V_per_m2": -7.31, "asymmetry": 0.52, "isotope": "17O", "quadrupole_coupling_size_MHz": 4.53, "highest_NQR_line_MHz": 1.3}, "O5": {"Vzz_1e21_V_per_m2": -6.96, "asymmetry": 0.77, "isotope": "17O", "quadrupole_coupling_size_MHz": 4.31, "highest_NQR_line_MHz": 1.18}, "O6": {"Vzz_1e21_V_per_m2": -11.0, "asymmetry": 0.05, "isotope": "17O", "quadrupole_coupling_size_MHz": 6.82, "highest_NQR_line_MHz": 2.05}, "O7": {"Vzz_1e21_V_per_m2": -2.68, "asymmetry": 0.63, "isotope": "17O", "quadrupole_coupling_size_MHz": 1.66, "highest_NQR_line_MHz": 0.467}, "O8": {"Vzz_1e21_V_per_m2": -5.13, "asymmetry": 0.68, "isotope": "17O", "quadrupole_coupling_size_MHz": 3.18, "highest_NQR_line_MHz": 0.886}}}, "ground_state": {"method": "r²SCAN+U", "program": "dft", "energy_above_hull_meV_per_atom": 0, "magnetic_order": "antiferromagnetic"}, "notes_on_the_results": {"notes": ["By Löwdin's projections, Mn1's d orbitals hold 4.97 electrons, and dxy + dx²−y² − (dxz + dyz)/2 − dz² is −0.01, with z along the axis of Vzz; Mn3's d orbitals hold 4.97 electrons, and dxy + dx²−y² − (dxz + dyz)/2 − dz² is −0.03, with z along the axis of Vzz; Mn4's d orbitals hold 5.02 electrons, and dxy + dx²−y² − (dxz + dyz)/2 − dz² is −0.33, with z along the axis of Vzz. These counts move charge from anions to cations, so they compare only between sites with like neighbours, and to about 0.03 electron. A positive imbalance makes Vzz more positive, but uneven p orbitals, which aren't counted, often outweigh it.", "Where the asymmetry is near 1, Vzz's sign and axis say little.", "The remaining notes are on the crystal's structure and ground state.", "The electrons with a U may settle in several states, and this is the lowest that a search found in this cell."]}, "run_times": {"this_property": ["r²SCAN+U single point with electric field gradients (76 atoms, 50 k-points, spin-polarised): 4.3 min on 16 vCPUs (AMD EPYC).", "r²SCAN+U single point (76 atoms, 50 k-points, spin-polarised): 4.8 min on 16 vCPUs (AMD EPYC).", "Together these used 2.4 vCPU-hours."]}}